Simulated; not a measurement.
{"formula": "Cs3AgTe2O8", "space_group": "P-3m1", "property": "band gap", "method": {"name": "HSE06, without phonons or spin–orbit coupling, but for the values that name the coupling", "program": "dft", "known_error": "In our tests on 80 compounds of Cu or Ag, HSE06 missed the measured gap by 0.35 eV on average, and was usually too narrow."}, "notes": ["The change that spin–orbit coupling makes to the gap is from HSE06 made self-consistent with it."], "structure": {"cell": {"a": 6.376, "c": 8.307}, "sites": [["Cs", "1a", 0, 0, 0], ["Cs", "2d", "1/3", "2/3", 0.3331], ["Ag", "1b", 0, 0, 0.5], ["Te", "2d", "1/3", "2/3", 0.7685], ["O", "2d", "1/3", "2/3", 0.9867], ["O", "6i", 0.1783, 0.8217, 0.689]], "relaxed_in": "r²SCAN", "starting_structure": "a calculated one from the Alexandria database"}, "values": {"band_gap_eV": 3.32, "gap_type": "indirect", "valence_top_at": "M", "conduction_bottom_at": "Γ", "least_direct_gap_eV": 3.36, "least_direct_gap_at": "Γ", "band_gap_with_spin_orbit_eV": 3.28, "least_direct_gap_with_spin_orbit_eV": 3.31}, "ground_state": {"method": "r²SCAN", "program": "dft", "energy_above_hull_meV_per_atom": 53, "band_gap_eV": 2.11, "band_gap_with_spin_orbit_eV": 2.06, "magnetic_order": "none"}, "run_times": {"this_property": ["HSE06 single point with band energies, 2 runs (14 atoms): 6 s (18 k-points, bands at 1 k-point) and 45 s (36 k-points, bands at 4 k-points) on 16 vCPUs.", "HSE06+SOC single point with band energies (14 atoms, 18 k-points, bands at 1 k-point): 3.3 min on 16 vCPUs (Intel Xeon).", "Together these used 66 vCPU-minutes."]}}